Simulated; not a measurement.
{"series": "surface segregation, as the dopant changes (its sublattice: cation sites; crystal: GaAs; face: (111)A-2×2; cover: none)", "what_changes": "the dopant", "about": "These values are gathered from the members' own records, and the series may have further members that aren't given here. A pair of members is compared in the methods that have both. The methods disagree on it if two put it in opposite orders, each by more than any stated margin, and it's otherwise too close to tell if one is within that margin. Signs are counted likewise. A percentage is null where the mean size is within the margin. Agreement between methods doesn't show that they're right.", "quantities": [{"quantity": "the segregation energy from a deep layer to the lowest site in the outermost layer of the atoms that it replaces, with any cover left in place, in eV", "methods_and_checks": ["Plane-wave PAW DFT on slabs in the DFT code, with no zero-point terms. The structures were relaxed with r²SCAN+rVV10, and any other method is a single point on those. This sort of step missed our check against measurements. Against 6 measured segregation enthalpies on Si(001) and Ge(001), r²SCAN+rVV10 was off by 0.29 eV on average (53% of their mean size), and too low in 4. On the same structures the error was 0.30 eV (53%) in HSE06-D3(BJ), 0.26 eV (47%) in rev-vdW-DF2, 0.28 eV (51%) in RPBE. Of 9 differences over 0.3 eV between those cases, r²SCAN+rVV10 had the right sign in 8, and was off by 0.39 eV (72%) on average. The references are all one laboratory's, from growth that may not have reached equilibrium, and no compound was checked. RPBE has no dispersion term, so can put a state that dispersion binds, as it does a large adsorbed molecule, far too high. The methods' agreement is therefore also counted without it. "], "members": [{"member": "Al", "r²SCAN+rVV10": 0.25, "HSE06-D3(BJ)": 0.25, "rev-vdW-DF2": 0.28, "RPBE": 0.3, "ωB97M-V": 0.25}, {"member": "B", "r²SCAN+rVV10": -0.05, "HSE06-D3(BJ)": 0.0, "rev-vdW-DF2": 0.05, "RPBE": -0.01, "ωB97M-V": 0.0}, {"member": "Be", "note": "Its own record lists a doubt. The program warned of one of its states in HSE06-D3(BJ).", "r²SCAN+rVV10": 0.12, "HSE06-D3(BJ)": 0.1, "rev-vdW-DF2": 0.31, "RPBE": 0.26}, {"member": "Cd", "note": "The program warned of one of its states in HSE06-D3(BJ).", "r²SCAN+rVV10": -0.55, "HSE06-D3(BJ)": -0.62, "rev-vdW-DF2": -0.45, "RPBE": -0.46}, {"member": "Ge", "r²SCAN+rVV10": -0.35, "HSE06-D3(BJ)": -0.26, "rev-vdW-DF2": -0.35, "RPBE": -0.43}, {"member": "In", "r²SCAN+rVV10": -0.14, "HSE06-D3(BJ)": -0.14, "rev-vdW-DF2": -0.13, "RPBE": -0.1, "ωB97M-V": -0.08}, {"member": "Mg", "note": "Its own record lists a doubt. The program warned of one of its states in HSE06-D3(BJ).", "r²SCAN+rVV10": -0.29, "HSE06-D3(BJ)": -0.36, "rev-vdW-DF2": -0.17, "RPBE": -0.13}, {"member": "Si", "note": "On a finer k-mesh, r²SCAN+rVV10 gives -0.34 eV.", "r²SCAN+rVV10": -0.4, "HSE06-D3(BJ)": -0.46, "rev-vdW-DF2": -0.17, "RPBE": -0.24}, {"member": "Sn", "r²SCAN+rVV10": -0.63, "HSE06-D3(BJ)": -0.46, "rev-vdW-DF2": -0.68, "RPBE": -0.79}, {"member": "Zn", "note": "Its own record lists a doubt. The program warned of one of its states in HSE06-D3(BJ).", "r²SCAN+rVV10": -0.24, "HSE06-D3(BJ)": -0.31, "rev-vdW-DF2": -0.17, "RPBE": -0.21}], "agreement": {"margin": 0.03, "all methods but RPBE": {"on_each_member's_sign": {"agree": 9, "disagree": 1}, "on_each_pair's_order": {"agree": 36, "disagree": 4, "too_close_to_tell": 5}}, "all methods": {"on_each_member's_sign": {"agree": 9, "disagree": 1}, "on_each_pair's_order": {"agree": 34, "disagree": 5, "too_close_to_tell": 6}}, "HSE06-D3(BJ) against r²SCAN+rVV10": {"on_each_member's_sign": {"agree": 9, "disagree": 0, "too_close_to_tell": 1}, "on_each_pair's_order": {"agree": 41, "disagree": 3, "too_close_to_tell": 1}, "mean_difference": 0.002, "mean_absolute_difference_as_percent_of_the_mean_size": 19.9, "mean_absolute_difference_in_changes_between_members_as_percent_of_their_mean_size": 27.1}, "rev-vdW-DF2 against r²SCAN+rVV10": {"on_each_member's_sign": {"agree": 9, "disagree": 1}, "on_each_pair's_order": {"agree": 40, "disagree": 1, "too_close_to_tell": 4}, "mean_difference": 0.08, "mean_absolute_difference_as_percent_of_the_mean_size": 29.8, "mean_absolute_difference_in_changes_between_members_as_percent_of_their_mean_size": 30.9}, "ωB97M-V against r²SCAN+rVV10": {"on_each_member's_sign": {"agree": 2, "disagree": 0, "too_close_to_tell": 1}, "on_each_pair's_order": {"agree": 3, "disagree": 0}, "mean_difference": 0.0367, "mean_absolute_difference_as_percent_of_the_mean_size": 25.0, "mean_absolute_difference_in_changes_between_members_as_percent_of_their_mean_size": 15.4}, "RPBE against r²SCAN+rVV10": {"on_each_member's_sign": {"agree": 9, "disagree": 0, "too_close_to_tell": 1}, "on_each_pair's_order": {"agree": 40, "disagree": 2, "too_close_to_tell": 3}, "mean_difference": 0.047, "mean_absolute_difference_as_percent_of_the_mean_size": 31.5, "mean_absolute_difference_in_changes_between_members_as_percent_of_their_mean_size": 35.0}}}, {"quantity": "the segregation energy from a deep layer to the lowest site in the second outermost layer of the atoms that it replaces, with any cover left in place, in eV", "methods_and_checks": ["Plane-wave PAW DFT on slabs in the DFT code, with no zero-point terms. The structures were relaxed with r²SCAN+rVV10, and any other method is a single point on those. This sort of step missed our check against measurements. Against 6 measured segregation enthalpies on Si(001) and Ge(001), r²SCAN+rVV10 was off by 0.29 eV on average (53% of their mean size), and too low in 4. On the same structures the error was 0.30 eV (53%) in HSE06-D3(BJ), 0.26 eV (47%) in rev-vdW-DF2, 0.28 eV (51%) in RPBE. Of 9 differences over 0.3 eV between those cases, r²SCAN+rVV10 had the right sign in 8, and was off by 0.39 eV (72%) on average. The references are all one laboratory's, from growth that may not have reached equilibrium, and no compound was checked. RPBE has no dispersion term, so can put a state that dispersion binds, as it does a large adsorbed molecule, far too high. The methods' agreement is therefore also counted without it. "], "members": [{"member": "Al", "r²SCAN+rVV10": -0.01, "HSE06-D3(BJ)": -0.02, "rev-vdW-DF2": 0.0, "RPBE": -0.01, "ωB97M-V": -0.02}, {"member": "B", "r²SCAN+rVV10": -0.12, "HSE06-D3(BJ)": -0.14, "rev-vdW-DF2": -0.14, "RPBE": -0.17, "ωB97M-V": -0.12}, {"member": "Be", "note": "Its own record lists a doubt. The program warned of one of its states in HSE06-D3(BJ).", "r²SCAN+rVV10": -0.02, "HSE06-D3(BJ)": -0.04, "rev-vdW-DF2": 0.02, "RPBE": -0.01}, {"member": "Cd", "note": "The program warned of one of its states in HSE06-D3(BJ).", "r²SCAN+rVV10": -0.29, "HSE06-D3(BJ)": -0.28, "rev-vdW-DF2": -0.25, "RPBE": -0.25}, {"member": "Ge", "r²SCAN+rVV10": -0.22, "HSE06-D3(BJ)": -0.27, "rev-vdW-DF2": -0.16, "RPBE": -0.12}, {"member": "In", "r²SCAN+rVV10": -0.11, "HSE06-D3(BJ)": -0.09, "rev-vdW-DF2": -0.09, "RPBE": -0.08, "ωB97M-V": -0.1}, {"member": "Mg", "note": "Its own record lists a doubt. The program warned of one of its states in HSE06-D3(BJ).", "r²SCAN+rVV10": -0.19, "HSE06-D3(BJ)": -0.19, "rev-vdW-DF2": -0.15, "RPBE": -0.17}, {"member": "Si", "note": "On a finer k-mesh, r²SCAN+rVV10 gives -0.16 eV.", "r²SCAN+rVV10": -0.21, "HSE06-D3(BJ)": -0.24, "rev-vdW-DF2": -0.17, "RPBE": -0.18}, {"member": "Sn", "r²SCAN+rVV10": -0.2, "HSE06-D3(BJ)": -0.21, "rev-vdW-DF2": -0.09, "RPBE": -0.14}, {"member": "Zn", "note": "Its own record lists a doubt. The program warned of one of its states in HSE06-D3(BJ).", "r²SCAN+rVV10": -0.1, "HSE06-D3(BJ)": -0.11, "rev-vdW-DF2": -0.06, "RPBE": -0.06}], "agreement": {"margin": 0.03, "all methods but RPBE": {"on_each_member's_sign": {"agree": 8, "disagree": 0, "too_close_to_tell": 2}, "on_each_pair's_order": {"agree": 28, "disagree": 1, "too_close_to_tell": 16}}, "all methods": {"on_each_member's_sign": {"agree": 8, "disagree": 0, "too_close_to_tell": 2}, "on_each_pair's_order": {"agree": 28, "disagree": 3, "too_close_to_tell": 14}}, "HSE06-D3(BJ) against r²SCAN+rVV10": {"on_each_member's_sign": {"agree": 8, "disagree": 0, "too_close_to_tell": 2}, "on_each_pair's_order": {"agree": 34, "disagree": 0, "too_close_to_tell": 11}, "mean_difference": -0.012, "mean_absolute_difference_as_percent_of_the_mean_size": 12.2, "mean_absolute_difference_in_changes_between_members_as_percent_of_their_mean_size": 21.6}, "rev-vdW-DF2 against r²SCAN+rVV10": {"on_each_member's_sign": {"agree": 8, "disagree": 0, "too_close_to_tell": 2}, "on_each_pair's_order": {"agree": 29, "disagree": 1, "too_close_to_tell": 15}, "mean_difference": 0.038, "mean_absolute_difference_as_percent_of_the_mean_size": 28.6, "mean_absolute_difference_in_changes_between_members_as_percent_of_their_mean_size": 33.7}, "ωB97M-V against r²SCAN+rVV10": {"on_each_member's_sign": {"agree": 2, "disagree": 0, "too_close_to_tell": 1}, "on_each_pair's_order": {"agree": 2, "disagree": 0, "too_close_to_tell": 1}, "mean_difference": 0.0, "mean_absolute_difference_as_percent_of_the_mean_size": 8.3, "mean_absolute_difference_in_changes_between_members_as_percent_of_their_mean_size": 18.2}, "RPBE against r²SCAN+rVV10": {"on_each_member's_sign": {"agree": 8, "disagree": 0, "too_close_to_tell": 2}, "on_each_pair's_order": {"agree": 31, "disagree": 1, "too_close_to_tell": 13}, "mean_difference": 0.028, "mean_absolute_difference_as_percent_of_the_mean_size": 25.9, "mean_absolute_difference_in_changes_between_members_as_percent_of_their_mean_size": 41.2}}}]}